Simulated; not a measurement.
{"formula": "BaPt2Zn", "space_group": "R-3m", "property": "orbital make-up of the electronic states", "method": {"name": "r²SCAN, with Löwdin's projections of the states", "program": "our DFT code", "known_error": "In our tests on 61 crystals, our DFT code and VASP agreed within 0.05 eV on a centre and 1 point on a share nine times in ten, but another choice of orbitals often changes a share by 10 to 60% of itself, and typically moves a centre by 0.1 eV, or by 0.3 for an early metal's d and 0.7 for a metal's p."}, "notes": ["Our DFT code projects the states on free atoms' orbitals, made orthogonal by Löwdin's method, and our own script averages over energy, so counts and shares are approximate.", "A shell's centre is the mean energy of the middle 80% of its filled states, over all its element's atoms, and its marks are the means around their 10% and 90% points. Its count includes its share of the bonds, so a formally empty shell has one too.", "In our tests against measurement (in arXiv:1505.05245 and arXiv:2007.11150), r²SCAN put the d states of Zn and Cd 1.6 to 3.2 eV too high.", "Energies are from the Fermi level, and states are counted down to −12 eV, or −17 for Ba 5p and Zn 3d. A shell may have gaps between its marks, so its centre is a mean and needn't be a level. Weight in a distant band can pull a mark far out, and the centre too.", "Densities of states are of both spins, and are converged to about 5%, except beside narrow peaks and in dips. Those at the Fermi level are averaged over about 0.1 eV, so beside a steep edge they take in its tail.", "The empty d shell of Ba is projected on for the shares, and not for the counts.", "The d shell of Ba is wide enough to take in part of the neighbours' states, so its weight at the Fermi level can be too high.", "These states are calculated without spin–orbit coupling, which would split Ba 5p and Pt 5d."], "caution": "Some of these results are doubtful; see the notes after them.", "structure": {"cell": {"a": 4.479, "c": 16.499}, "sites": [["Ba", "3a", 0, 0, 0], ["Pt", "6c", 0, 0, 0.1903], ["Zn", "3b", 0, 0, 0.5]], "relaxed_in": "r²SCAN", "starting_structure": "a calculated one from the Alexandria database"}, "values": {"filled_shells": {"Ba 5p": {"electrons_per_atom": 6.0, "centre_eV": -13.57, "lower_mark_eV": -13.7, "upper_mark_eV": -13.3}, "Pt 5d": {"electrons_per_atom": 9.3, "centre_eV": -2.87, "lower_mark_eV": -4.8, "upper_mark_eV": -1.1}, "Zn 3d": {"electrons_per_atom": 10.0, "centre_eV": -7.2, "lower_mark_eV": -7.5, "upper_mark_eV": -6.5}}, "states_at_the_fermi_level_per_eV_per_atom": 0.49, "mean_states_per_eV_per_atom_in_ranges_from_the_fermi_level": {"−1.5 to 0 eV": 0.86, "−0.3 to 0 eV": 0.45, "0 to 0.3 eV": 0.42, "0 to 1.5 eV": 0.42}, "shares_at_the_fermi_level_percent": {"Pt 5d": 33, "Ba 5d": 23, "Zn 3d": 1, "the rest": 43}, "states_at_the_fermi_level_per_eV_per_atom_of_its_element": {"Ba 5d": 0.45, "Pt 5d": 0.33, "Zn 3d": 0.02}}, "ground_state": {"method": "r²SCAN", "program": "our DFT code", "energy_above_hull_meV_per_atom": 93, "magnetic_order": "none"}, "notes_on_the_results": {"notes": ["Within 1.5 eV of the Fermi level the density of states, per eV and atom and averaged over about 0.1 eV, is highest (1.57) at −1.45 eV. It stays above half of that from −1.63 to −0.88 eV, which reaches beyond those 1.5 eV. Within 1.5 eV of the Fermi level it is lowest (0.25) at +0.35 eV.", "The rest of the states lies in shells that aren't named, such as most elements' outer s, or in no orbital, as between the atoms. At the Fermi level it is so large that the named shells are a poor description. Most metals' empty p shells aren't projected on, so their neighbours' counts and shares take in part of that weight."]}, "run_times": {"this_property": ["Our DFT code, r²SCAN single point with density of states, 2 runs (4 atoms, 10×10×10 k-mesh, 17×17×17 k-mesh for the density of states): 56 to 76 s each on 4 vCPUs (Intel Xeon).", "Of these, the runs added for the analysis of the shells (methods run: r²SCAN) used 5.1 vCPU-minutes.", "Of these, the runs added for the analysis of the Fermi level (methods run: r²SCAN) used 3.7 vCPU-minutes.", "A calculation may also rest on runs that weren't added for it."]}}